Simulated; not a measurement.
{"formula": "Bi6SeO12", "space_group": "R-3", "property": "point defect", "of": {"defect": "O vacancy", "site": ["O", "18f", 0.0363, 0.161, 0.8894]}, "method": {"name": "DD-RSH-CAM supercell at one k-point, with the atoms held where r²SCAN left them after a search in PBEsol, and corrected for its size", "program": "VASP 6.6.1, with our DFT code for the band gap and the permittivities, and pydefect 0.10.1 for the correction", "known_error": "Seven anion vacancies' levels were 0.2 eV from measured ones on average."}, "notes": ["In our tests on nine oxides of Zn, Cd or main-group metals, DD-RSH-CAM's gap was always wider than the measured one, by 0.7 eV on average. So this gap may be too wide, and levels may lie nearer one edge or both than is given.", "The remaining notes are on the crystal's structure and ground state.", "With spin–orbit coupling a gap in r²SCAN is usually too narrow, so it needn't be nearer the real one than the gap without."], "caution": "Some of these results are doubtful; see the notes after them.", "structure": {"cell": {"a": 10.412, "c": 9.186}, "sites": [["Bi", "18f", 0.0471, 0.2372, 0.6597], ["Se", "3a", 0, 0, 0], ["O", "18f", 0.0363, 0.161, 0.8894], ["O", "18f", 0.0399, 0.203, 0.3922]], "relaxed_in": "r²SCAN", "starting_structure": "a calculated one from the Alexandria database"}, "values": {"host_band_gap_eV": 3.61, "stable_charges": [2, 0], "further_charges_may_be_stable": true, "transition_levels": [{"charges": "+2/0", "above_valence_band_eV": 1.78, "below_conduction_band_eV": 1.83}]}, "ground_state": {"method": "r²SCAN", "program": "our DFT code", "energy_above_hull_meV_per_atom": 103, "magnetic_order": "none"}, "notes_on_the_results": {"notes": ["Charges from +2 to 0 were calculated, in a supercell of 76 atoms whose images lie 10.4 Å apart. There, at one mean-value k-point, away from Γ, VASP relaxed six defect structures with PBEsol, and then, with r²SCAN, the best at each charge that the defect held. A relaxation stops, often at its first step in the second functional, once it is predicted to gain under 4 meV more in the first or 8 meV in the second, and that gain is counted. One that runs out of steps may have up to 50 meV left. The size correction (after Kumagai and Oba) uses a static permittivity of 25 to 46 by axis. Of two sites it is on the one that is lowest at a charge of +2, by 0.49 eV in PBEsol. Its other charges were started only there, and on another site its levels may differ.", "VASP then ran DD-RSH-CAM on three of the defect's structures and on the perfect cell, with the atoms held. Those are the states that were stable in r²SCAN or might become so, and the hybrid hasn't tested any other charge. The valence-band top is the perfect cell's highest level, moved by r²SCAN's step from its k-point to the true top, and the gap of 3.6 eV is DD-RSH-CAM's by our DFT code. These values leave out spin–orbit coupling, which narrows the ground state's gap by 0.13 eV. DD-RSH-CAM's share of exact exchange falls from 100% at short range to 17% at long range, which is the inverse of the crystal's electronic permittivity, and is half way between at 0.4 Å.", "As the Fermi level rises through the gap, the defect's charge goes from +2 to 0. (+2/0) lies 1.78 eV above the valence-band top and 1.83 eV below the conduction-band bottom. It takes more than one electron at once (negative U), and there the charge +1 lies 0.82 eV higher. No negative state was found to be stable in the gap.", "Counting from the valence-band top, the study from r²SCAN's energies, in HSE06's gap of 3.0 eV, has (+2/0) at 1.17 eV. That puts (+2/0) 1.86 eV below HSE06's conduction-band bottom.", "At a charge of +2, its nearest Se (at first 1.83 Å away) moves about 0.25 Å outwards. At a charge of 0, its nearest Se (at first 1.83 Å away) moves about 0.15 Å outwards.", "At a charge of 0, DD-RSH-CAM leaves a force of 1.7 eV/Å, net of any in the perfect cell, on an atom, so that state might gain up to some tenths of an eV by relaxing.", "No run was made at a negative charge, since the search stops where PBEsol shows no level of the defect's own for more electrons, so such a state isn't ruled out.", "The remaining notes are on the crystal's structure and ground state.", "Without spin–orbit coupling, a wide gap in r²SCAN of an oxide of Bi is typically within about 10% of the measured edge of absorption."]}, "run_times": {"this_property": ["Our DFT code, r²SCAN DFPT permittivity and Born charges with their ground state (19 atoms, 4×4×4 k-mesh, further k-points of its own for the field's response): 16 s on 16 vCPUs (AMD EPYC).", "Our DFT code, RPA@r²SCAN dielectric matrix at one q-point with its ground state (19 atoms, 4 k-points, 1,199 empty bands, 150 eV screening cutoff): 27 s on 16 vCPUs (AMD EPYC).", "Our DFT code, DD-RSH-CAM single point (19 atoms, 54 k-points): 83 s on 16 vCPUs (AMD EPYC).", "Our DFT code, DD-RSH-CAM's screened stand-in single point with band energies (19 atoms, 54 k-points, bands at 2 k-points): 1.8 min on 16 vCPUs (AMD EPYC).", "Our DFT code, r²SCAN single point, 2 runs (19 atoms): 24 s (54 k-points) and 31 s (144 k-points) on 4 vCPUs.", "Our DFT code, HSE06 single point with band energies (19 atoms, 54 k-points, bands at 2 k-points): 99 s on 16 vCPUs (AMD EPYC).", "Our DFT code, r²SCAN single point with band energies (19 atoms, 80 k-points, bands at 4 k-points): 16 s on 4 vCPUs (Intel Xeon 6975P-C).", "Our DFT code, r²SCAN DFPT Γ-point phonons, permittivity and Born charges with their ground state (19 atoms, 4×4×4 k-mesh, further k-points of its own for the field's response): 3.6 min on 4 vCPUs (Intel Xeon 6975P-C).", "pydefect, finite-size charge corrections, 9 runs: 2 to 4 s each on 4 vCPUs, summing to 25 s.", "Its runs, timed or not, include those on the perfect crystal, and the semilocal search for the defect's structures."]}}